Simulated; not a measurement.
{"material": "amorphous SiO₂/largely crystalline HfO₂ with an oxide layer of 50% Be and 50% C, at 3.6×10¹⁴ cations/cm²", "family": "thinner and thicker dipole layers between amorphous silica and largely crystalline hafnia", "design": {"dopant": "Be", "codopant": "C", "share": 50, "cations": 4}, "added_cations_1e14_per_cm2": {"Be": 1.81, "C": 1.81}, "method": "Learned potentials made this structure. NEP89 quenched the two films, and PET-MAD relaxed them, and then, with every mass set to 25 u, melted the middle of the stack at 5000 K, held it at 3200 K for 4.5 ps, cooled it to 1400 K in 9 ps and then to 100 K, and relaxed it. r²SCAN at 500 eV (PAW, Γ point, dipole correction) then relaxed it for up to 12 steps, towards 0.12 eV/Å. Atoms tagged 0 stayed where the potentials put them, and those tagged 2 moved as one body. The undoped stacks' and crystalline oxides' values were calculated beforehand in the DFT code, with the same PAW files. A threshold shift is the vacuum step of a blank, which is the same stack with a layer of HfO₂, less this stack's. In trials with C alone, at eight cations a cell, no chain of bonds joined the silica to the hafnia in 12 of 16 cells. The shift of such a cell is that of two separate faces with the oxide between them, and not of a bonded gate stack. About half of the carbon was free CO₂. The blank's layer has as many cations as this one. What HSE06 adds to the blank is taken from a blank with eight. No cell was tested for whether bonds still join the silica to the hafnia.", "check_against_measurements": "At this dose the method failed its check. With La, Al and Y, mean shifts from the blank were 0.165 V off, where predicting no shift gives 0.166, though the three came out in the measured order. From the stack with no layer, which wasn't the check's zero, they were 0.05 V off. The measured values were interpolated or scaled from other doses, and the other elements and quantities are unchecked at this one. No measured shift was compared for Be. No measured shift was compared for C.", "limits": "There is no silicon channel, gate metal or fixed charge, and the layer was put at the interface by hand. The potentials have no explicit long-range electrostatics. PET-MAD's energies favour large dipoles more than r²SCAN's do, so it probably exaggerates differences between layers. The slab's free faces can set its gap. The melt's height is fixed by an assumed volume for each oxide, which the added thickness mostly repeats.", "note": "This is one small glass. Its step scatters from glass to glass by 0.6 to 1.2 V, depending on the layer, so only the mean of many is a prediction. A state's shares are as the DFT code divides it among the atoms, and another division would give other shares.", "zero_of_the_shifts": "The blank only adds HfO₂ to HfO₂, which should shift nothing, yet its vacuum step lies 0.21 ± 0.05 V from that of the stack with no layer, for an unknown cause. So the zero of these shifts is unsure by about that much, and those from the blank were mostly more negative than the measured ones. This layer's mean shift is negative from the blank and positive from the stack with no layer, so the calculation doesn't show which way it moves a threshold.", "threshold_shift_of_all_cells_V": {"mean": -0.078, "standard_error": 0.097, "cells": 120, "mean_from_the_stack_with_no_layer": 0.145}, "r2SCAN": {"vacuum_step_hafnia_less_silica_eV": -1.703, "slab_gap_eV": 4.517, "highest_filled_state_shares": {"Si": 0.0, "O": 0.95, "Hf": 0.05, "C": 0.0, "Be": 0.0}, "lowest_empty_state_shares": {"Si": 0.0, "O": 0.4, "Hf": 0.6, "C": 0.0, "Be": 0.0}, "threshold_shift_V": 1.015, "largest_force_left_eV_per_angstrom": 0.552, "dopants": {"Be": {"effective_coordination_number": 2.45, "oxygen_bond_angstrom": 1.501, "share_of_its_oxygens_on_Si": 0.6, "share_of_its_oxygens_on_Hf": 0.6}, "C": {"effective_coordination_number": 2.49, "oxygen_bond_angstrom": 1.218, "share_of_its_oxygens_on_Si": 0.0, "share_of_its_oxygens_on_Hf": 0.6}}, "Si_O_Si_bridges": 43, "oxygens_on_one_Si": 10, "O_O_bonds": 0}, "structure_from_the_learned_potentials": {"cell_angstrom": [10.5, 10.5, 28.0], "elements": "Si O O O O O O O O O Si O Si O O Si Si Si O O O O Si O O O O O Si O O Si O O O Si Si O O O O O O O O Si O Si O O Si Si Si O Si Si Si Si O O Si O O Si O O O Si O O Si O O O Hf Hf Hf O O Hf Hf O O O O Hf O O O Hf O O Hf O O O Hf O O Hf Hf Hf O Hf O O O O Hf O Hf O O O Hf Hf O O O O Hf O Hf O Hf O O O O Hf O O O O O O O Hf O O O O Hf Hf C C O O O O Be O O Be", "tags": "1011111110001011000010010010010011111100010010001011111110001100110001112112111111112222111212121212212112212222211121222121221212221121112112221111111111", "positions_angstrom": [[6.658, 4.412, 11.87], [1.604, 3.578, 8.743], [8.88, 1.655, 9.803], [6.101, 4.083, 13.347], [7.443, 5.785, 12.109], [8.158, 9.592, 9.78], [7.442, 0.56, 11.785], [5.603, 4.727, 10.644], [5.64, 9.505, 10.673], [5.848, 6.997, 9.105], [1.526, 3.075, 7.21], [8.261, 9.441, 5.478], [8.443, 1.802, 11.369], [1.726, 1.472, 7.144], [9.873, 6.568, 12.1], [0.875, 3.814, 14.917], [8.939, 3.014, 6.124], [4.393, 4.19, 7.152], [9.164, 0.213, 7.601], [5.529, 4.785, 6.093], [4.379, 1.296, 10.778], [5.599, 0.946, 6.307], [9.341, 0.075, 5.984], [1.891, 1.822, 11.562], [7.541, 5.536, 7.663], [2.897, 3.779, 6.546], [0.052, 4.16, 11.098], [0.413, 10.182, 5.722], [8.28, 0.438, 8.922], [10.245, 8.789, 15.859], [4.138, 5.215, 8.384], [7.196, 8.347, 6.11], [1.389, 7.881, 10.183], [7.773, 8.33, 11.922], [0.515, 10.413, 10.345], [0.671, 0.733, 11.772], [1.545, 9.388, 9.6], [7.358, 1.836, 14.985], [1.435, 9.415, 7.962], [3.192, 10.084, 6.074], [8.231, 4.339, 5.421], [9.835, 1.564, 12.159], [5.116, 2.912, 7.847], [6.744, 0.899, 8.637], [8.409, 6.759, 9.853], [7.1, 5.345, 6.103], [7.702, 2.66, 7.148], [7.386, 6.855, 8.606], [2.99, 9.777, 10.224], [7.171, 6.848, 5.423], [2.494, 7.17, 11.163], [4.872, 5.834, 9.674], [3.45, 1.727, 12.089], [7.665, 3.193, 11.523], [4.463, 10.358, 9.937], [8.415, 6.885, 11.476], [7.204, 9.604, 11.09], [1.708, 10.411, 6.706], [7.702, 8.119, 7.64], [9.097, 1.572, 5.333], [4.776, 3.601, 14.126], [4.454, 4.744, 15.247], [4.488, 10.1, 8.303], [6.295, 1.896, 7.445], [3.037, 8.052, 12.402], [3.485, 0.6, 13.281], [5.653, 8.899, 6.128], [4.717, 10.113, 6.694], [10.487, 3.394, 6.635], [1.868, 5.819, 11.715], [0.418, 5.303, 12.173], [3.812, 6.735, 10.412], [4.605, 5.935, 22.667], [1.012, 5.977, 19.06], [5.025, 5.726, 16.939], [6.043, 9.438, 21.14], [8.406, 2.893, 16.137], [4.864, 2.204, 15.037], [9.928, 3.117, 15.029], [7.2, 0.606, 18.447], [2.573, 7.2, 18.44], [3.7, 1.489, 17.477], [6.709, 2.476, 18.941], [6.171, 5.908, 18.943], [2.163, 5.937, 22.616], [0.793, 2.437, 21.135], [9.855, 9.437, 22.667], [4.929, 0.688, 20.849], [6.282, 7.595, 16.91], [2.562, 9.31, 13.731], [6.083, 0.331, 16.75], [10.178, 7.687, 20.852], [4.846, 9.145, 17.081], [4.93, 7.686, 20.854], [0.675, 4.857, 13.704], [10.179, 4.188, 20.851], [10.151, 10.14, 17.37], [2.163, 2.437, 22.608], [6.971, 4.336, 16.77], [8.709, 4.185, 22.244], [6.046, 2.437, 21.145], [7.718, 4.491, 18.632], [9.855, 5.936, 22.667], [7.488, 7.661, 18.544], [3.533, 5.446, 18.225], [4.929, 4.186, 20.853], [2.204, 0.684, 20.653], [8.733, 10.007, 14.178], [0.794, 5.938, 21.141], [2.163, 9.44, 22.614], [3.457, 4.184, 22.241], [7.414, 2.44, 22.623], [7.457, 4.182, 20.66], [3.363, 9.235, 18.463], [3.082, 1.307, 15.62], [0.875, 4.182, 18.224], [7.456, 0.692, 20.66], [8.545, 9.376, 18.331], [7.456, 7.686, 20.659], [4.604, 9.436, 22.664], [3.457, 0.685, 22.239], [8.739, 6.209, 18.485], [6.043, 5.936, 21.143], [3.881, 3.131, 12.803], [3.458, 7.685, 22.242], [7.414, 9.44, 22.614], [6.054, 9.418, 18.968], [2.207, 4.188, 20.654], [0.77, 9.73, 18.961], [8.708, 7.686, 22.243], [9.857, 2.435, 22.664], [10.178, 0.686, 20.849], [9.463, 3.715, 17.919], [8.831, 1.191, 17.294], [4.604, 2.434, 22.667], [1.991, 2.669, 14.719], [1.118, 7.595, 17.06], [2.342, 0.609, 18.588], [7.414, 5.938, 22.616], [0.995, 10.185, 12.959], [1.372, 0.567, 16.729], [2.206, 7.686, 20.658], [0.794, 9.437, 21.139], [8.709, 0.686, 22.243], [7.59, 9.869, 14.178], [0.826, 8.077, 15.919], [1.536, 7.912, 14.89], [1.208, 2.348, 18.987], [3.64, 9.823, 15.498], [1.245, 4.51, 16.349], [6.079, 1.337, 15.527], [6.437, 9.694, 14.189], [3.846, 7.379, 16.758], [0.904, 3.682, 10.009]]}, "structure_after_r2SCAN": {"cell_angstrom": [10.5, 10.5, 28.0], "elements": "Si O O O O O O O O O Si O Si O O Si Si Si O O O O Si O O O O O Si O O Si O O O Si Si O O O O O O O O Si O Si O O Si Si Si O Si Si Si Si O O Si O O Si O O O Si O O Si O O O Hf Hf Hf O O Hf Hf O O O O Hf O O O Hf O O Hf O O O Hf O O Hf Hf Hf O Hf O O O O Hf O Hf O O O Hf Hf O O O O Hf O Hf O Hf O O O O Hf O O O O O O O Hf O O O O Hf Hf C C O O O O Be O O Be", "tags": "1011111110001011000010010010010011111100010010001011111110001100110001112112111111112222111212121212212112212222211121222121221212221121112112221111111111", "positions_angstrom": [[6.515, 4.42, 11.92], [1.604, 3.578, 8.743], [8.787, 1.683, 9.828], [5.785, 4.142, 13.348], [7.394, 5.739, 12.178], [8.119, 9.597, 9.794], [7.37, 0.527, 11.814], [5.53, 4.774, 10.663], [5.555, 9.532, 10.681], [5.848, 6.997, 9.105], [1.526, 3.075, 7.21], [8.261, 9.441, 5.478], [8.306, 1.805, 11.388], [1.726, 1.472, 7.144], [9.795, 6.628, 12.053], [0.317, 3.643, 14.629], [8.939, 3.014, 6.124], [4.393, 4.19, 7.152], [9.164, 0.213, 7.601], [5.529, 4.785, 6.093], [4.277, 1.354, 10.629], [5.599, 0.946, 6.307], [9.341, 0.075, 5.984], [1.722, 1.837, 11.336], [7.541, 5.536, 7.663], [2.897, 3.779, 6.546], [-0.117, 4.186, 10.98], [0.413, 10.182, 5.722], [8.28, 0.438, 8.922], [9.829, 8.797, 15.467], [4.138, 5.215, 8.384], [7.196, 8.347, 6.11], [1.31, 7.882, 10.174], [7.616, 8.3, 11.915], [0.379, 10.408, 10.229], [0.511, 0.762, 11.636], [1.475, 9.382, 9.585], [6.732, 1.68, 14.694], [1.435, 9.415, 7.962], [3.192, 10.084, 6.074], [8.231, 4.339, 5.421], [9.722, 1.602, 12.136], [5.116, 2.912, 7.847], [6.744, 0.899, 8.637], [8.354, 6.733, 9.88], [7.1, 5.345, 6.103], [7.702, 2.66, 7.148], [7.386, 6.855, 8.606], [2.91, 9.789, 10.225], [7.171, 6.848, 5.423], [2.408, 7.116, 11.118], [4.838, 5.867, 9.662], [3.271, 1.73, 11.89], [7.477, 3.156, 11.618], [4.389, 10.363, 9.91], [8.307, 6.874, 11.496], [7.125, 9.602, 11.076], [1.708, 10.411, 6.706], [7.702, 8.119, 7.64], [9.097, 1.572, 5.333], [4.358, 3.662, 13.961], [3.85, 4.835, 14.963], [4.488, 10.1, 8.303], [6.295, 1.896, 7.445], [2.954, 7.94, 12.384], [3.32, 0.568, 13.027], [5.653, 8.899, 6.128], [4.717, 10.113, 6.694], [10.487, 3.394, 6.635], [1.76, 5.748, 11.614], [0.274, 5.313, 12.058], [3.723, 6.755, 10.328], [3.814, 5.838, 22.369], [0.25, 5.894, 18.756], [4.314, 5.74, 16.708], [5.252, 9.341, 20.843], [7.76, 2.855, 15.764], [4.268, 2.31, 14.944], [9.265, 3.216, 14.646], [6.53, 0.544, 18.142], [1.777, 7.15, 18.136], [2.936, 1.612, 17.377], [5.982, 2.384, 18.645], [5.443, 5.808, 18.633], [1.372, 5.84, 22.318], [0.002, 2.34, 20.837], [9.064, 9.34, 22.369], [4.138, 0.591, 20.551], [5.594, 7.538, 16.649], [2.361, 9.328, 13.531], [5.376, 0.274, 16.473], [9.386, 7.59, 20.555], [4.147, 9.095, 16.914], [4.139, 7.589, 20.556], [0.418, 4.862, 13.6], [9.388, 4.091, 20.553], [9.455, 10.095, 16.994], [1.372, 2.341, 22.311], [6.295, 4.211, 16.457], [7.918, 4.089, 21.946], [5.255, 2.34, 20.848], [6.989, 4.372, 18.321], [9.064, 5.84, 22.369], [6.813, 7.581, 18.265], [2.796, 5.452, 17.98], [4.138, 4.089, 20.555], [1.414, 0.588, 20.356], [7.455, 9.293, 14.734], [0.003, 5.841, 20.843], [1.372, 9.344, 22.316], [2.666, 4.088, 21.944], [6.623, 2.343, 22.325], [6.666, 4.086, 20.362], [2.616, 9.2, 18.23], [2.453, 1.4, 15.487], [0.159, 4.055, 17.988], [6.666, 0.596, 20.362], [7.847, 9.294, 17.956], [6.665, 7.59, 20.361], [3.813, 9.339, 22.367], [2.666, 0.588, 21.941], [8.006, 6.103, 18.243], [5.252, 5.839, 20.845], [3.598, 3.164, 12.589], [2.667, 7.588, 21.945], [6.622, 9.344, 22.316], [5.35, 9.348, 18.688], [1.416, 4.092, 20.357], [0.009, 9.615, 18.604], [7.917, 7.59, 21.945], [9.066, 2.339, 22.366], [9.386, 0.59, 20.551], [8.753, 3.664, 17.564], [8.135, 1.158, 16.988], [3.813, 2.338, 22.37], [1.295, 2.415, 14.257], [0.448, 7.312, 16.594], [1.586, 0.549, 18.323], [6.623, 5.841, 22.318], [0.8, 10.179, 12.792], [0.664, 0.619, 16.477], [1.415, 7.59, 20.361], [0.003, 9.34, 20.841], [7.918, 0.59, 21.946], [6.372, 9.114, 14.372], [0.346, 7.994, 15.519], [1.155, 7.912, 14.57], [0.357, 2.224, 18.753], [2.977, 9.947, 15.409], [0.765, 4.062, 16.15], [5.438, 1.327, 15.304], [5.273, 8.945, 14.005], [3.14, 7.382, 16.517], [0.857, 3.654, 9.998]]}, "run_times": ["melt and quench of 2 cells with the learned potential PET-MAD, 64 runs (154 atoms): 2,190 to 4,213 s each on 4 vCPUs (AMD EPYC, Intel Xeon).", "r²SCAN relaxation, 121 runs (154 atoms): 111 to 4,008 s each on 16 vCPUs (AMD EPYC, Intel Xeon).", "HSE06 single point, 4 runs (154 atoms): 328 to 388 s each on 16 vCPUs (AMD EPYC)."]}